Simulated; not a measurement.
{"formula": "Cs2RaI4", "space_group": "C2/m", "property": "spin–orbit splittings at the band edges", "method": {"name": "r²SCAN with spin–orbit coupling", "program": "dft", "known_error": "In our tests on 11 semiconductors with no atom heavier than tellurium, r²SCAN's split-off energies were typically 5% under the measured ones (in Carrier and Wei, arXiv:cond-mat/0403409), while its gaps are usually too narrow, and its spin splittings have had only one test against measurement (Sakano et al., arXiv:1205.3005)."}, "notes": ["The bands, and so the gap, were made self-consistent with spin–orbit coupling, with no atom moved.", "The crystal has an inversion, which with time reversal keeps every level twofold, so no band's spins are split.", "Coordinates of k are in the reciprocal axes of the conventional cell.", "The remaining notes are on the crystal's structure and ground state.", "Nearly all the compounds of Ra from which the hull is built are copies of like elements' compounds, so a missing competing phase is likelier than usual.", "The gap of a halide in r²SCAN+rVV10 is typically 25 to 35% too narrow, by our tests.", "With spin–orbit coupling a gap in r²SCAN+rVV10 is usually too narrow, so it needn't be nearer the real one than the gap without."], "structure": {"cell": {"a": 14.34, "b": 5.296, "c": 10.46, "beta": 114.59}, "sites": [["Cs", "4i", 0.3502, 0, 0.3349], ["Ra", "2a", 0, 0, 0], ["I", "4i", 0.0742, 0, 0.3631], ["I", "4i", 0.3241, 0, 0.924]], "relaxed_in": "r²SCAN+rVV10", "starting_structure": "a guess, made by putting other elements into another crystal's structure, with its cell estimated from like compounds, by learned potentials and a fit to DFT's volumes"}, "values": {"r²SCAN_gap_without_the_coupling_eV": 3.86, "r²SCAN_gap_with_the_coupling_eV": 3.65, "valence_top_at": "Γ", "conduction_bottom_at": "zone-boundary point k = (1, 0, 0)", "valence_spin_splitting_meV": 0, "valence_spin_splitting_coefficient_α_eV_Å": 0, "conduction_spin_splitting_meV": 0, "conduction_spin_splitting_coefficient_α_eV_Å": 0}, "ground_state": {"method": "r²SCAN+rVV10", "program": "dft", "energy_above_hull_meV_per_atom": 57, "magnetic_order": "none"}, "notes_on_the_results": {"notes": ["Without the coupling, neither edge is a threefold level that lies clear of the other bands, so no split-off energy is given."]}, "run_times": {"this_property": ["r²SCAN single point, 2 runs (7 atoms): 15 s (30 k-points) and 26 s (108 k-points) on 4 vCPUs (Intel Xeon).", "r²SCAN single point with band energies, 3 runs (7 atoms, 30 k-points): from 18 s (bands at 11 k-points) to 36 s (bands at 74 k-points) on 4 vCPUs (Intel Xeon), summing to 74 s.", "r²SCAN+SOC single point with band energies (7 atoms, 30 k-points, with a search for the band edges over many further k-points): 5.2 min on 16 vCPUs (Intel Xeon).", "Together these used 90 vCPU-minutes."]}}